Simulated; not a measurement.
{"formula": "KCuCl2", "space_group": "R-3m", "property": "band gap", "method": {"name": "HSE06, without phonons or spin–orbit coupling, but for the values that name the coupling", "program": "dft"}, "notes": ["HSE06's band edges were sought on its k-mesh, at points where the ground state's bands lie at or near their edges, and where its own levels pointed to a narrower gap. So a place that symmetry doesn't fix is usually taken from those bands, and is only rough.", "Coordinates of k are in the reciprocal axes of the conventional cell.", "The remaining notes are on the crystal's structure and ground state.", "r²SCAN binds monovalent Cu in halides too weakly against divalent Cu and the metal, by 0.3 to 0.5 eV for each Cu atom in our tests against measurement. So it makes the real CuCl, CuBr and CuI unstable, and halides with less Cu too stable."], "values": {"band_gap_eV": 4.78, "gap_type": "indirect", "valence_top_at": "near k = (0.31, 0.38, 0.5)", "conduction_bottom_at": "Γ", "least_direct_gap_eV": 5.09, "least_direct_gap_at": "Γ", "band_gap_with_spin_orbit_eV": 4.71}, "structure": {"cell": {"a": 4.653, "c": 21.659}, "sites": [["K", "3a", 0, 0, 0], ["Cu", "3b", 0, 0, 0.5], ["Cl", "6c", 0, 0, 0.4036]], "relaxed_in": "r²SCAN+rVV10", "starting_structure": "a calculated one from the Alexandria database"}, "ground_state": {"method": "r²SCAN+rVV10", "program": "dft", "energy_above_hull_meV_per_atom": 110, "band_gap_eV": 3.38, "magnetic_order": "none"}, "notes_on_the_results": {"notes": ["The gap with spin–orbit coupling is HSE06's, less the 0.07 eV that the coupling takes from the gap in r²SCAN on this structure."], "on_the_method": {"known_error": "In our tests on ten ionic halides to which it gave 4 to 6 eV, HSE06 was 1.1 to 2.6 eV narrower than the measured band gap."}}, "run_times": {"this_property": ["HSE06 single point with band energies (4 atoms, 49 k-points, bands at 4 k-points): 14 s on 16 vCPUs (Intel Xeon).", "r²SCAN single point, 2 runs (4 atoms): 5 s (108 k-points) and 8 s (320 k-points) on 4 vCPUs (Intel Xeon).", "r²SCAN single point with band energies, 2 runs (4 atoms, 108 k-points): 5 s (bands at 6 k-points) and 9 s (bands at 49 k-points) on 4 vCPUs (Intel Xeon).", "r²SCAN+SOC single point with band energies (4 atoms, 108 k-points, with a search for the band edges over many further k-points): 10 s on 16 vCPUs (Intel Xeon).", "Together these used 8.2 vCPU-minutes.", "Of these, the runs added for a study of the band edges with spin–orbit coupling (methods run: r²SCAN, r²SCAN+SOC) used 4.5 vCPU-minutes.", "A calculation may also rest on runs that weren't added for it."]}}